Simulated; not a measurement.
{"material": "amorphous Mg₀.₆Be₀.₄O₁ on GaN", "family": "amorphous insulators on GaN and silicon carbide", "design": {"channel": "GaN", "host": "Mg", "guest": "Be", "share": 0.4, "nitrogen": 0}, "what": "one periodic stack of amorphous Mg₀.₆Be₀.₄O₁ and GaN(0001), with two interfaces", "formula": "Be29Ga120Mg44H18N120O82", "method": "Quenched from the melt with the learned potential PET-MAD, and partly relaxed in r²SCAN with the channel's inner planes held. The barriers use this stack's line-up, HSE06 edges for the channel, and dielectric-dependent PBE0 edges for the vibrating glass. The channel is two mirrored halves, whose backs are capped with hydrogen and face each other across a gap.", "check_against_measurements": {"summary": "Barriers for holes were compared with 18 photoemission values from three groups, mostly of simple oxides on GaN. A change of insulator within one group's values was 0.63 eV off, against 1.03 eV for predicting no change, but among the metal oxides alone it was hardly better than predicting no change. Barriers for electrons failed the same check (1.6 eV off, no better than no change), and oxynitrides, the interface's own dipole and the other properties are unchecked.", "properties": {"barrier for holes": {"bar": "missed, with an error in a change of 0.63 eV, where 0.5 was allowed and predicting no change gives 1.03", "least_change_taken_as_resolved": "0.65 eV"}}, "failed": {"barrier for electrons": "an error in a change of 1.63 eV, against a bar of 0.50 and 1.60 for predicting no change"}}, "known_limit": "Against 12 measured cases on GaN and SiC, ten of this method's conduction edges were within about 0.8 eV, as often high as low. MgO's was about 3 eV too low, and that of an oxide of Al and Ti 1.5 eV too high. So a change in the barrier for electrons between insulators was no better than predicting none.", "caveats": ["By our own rule, a cell is partly crystallised if its cations' strongest Bragg peak is over half a perfect crystal's. Glassy ones have 0.15 to 0.4 of it, and some lie between.", "The hybrid's gaps of these glasses can miss those of real films by about 2 eV either way. Silica's is 9.9 eV against a measured 8.9 (Afanas'ev and Stesmans, 2000), and MgO's barriers on GaN are 2.3 eV for holes and 0.1 for electrons, against a measured 1.2 and 2.8 (Supardan and colleagues, 2019)."], "why_null": "On GaN, this method put the conduction edge about 3 eV too low for MgO, and 1.5 eV too high for an oxide of Al and Ti, so it gives no barrier for electrons for insulators like those.", "against_photoemission": "This very pair wasn't compared. In the check's MgO on GaN, the insulator's conduction edge over the channel's valence edge is 2.91 eV below one group's measured value, and the barrier for holes is 1.12 eV above one group's measured value. This design may miss by another amount.", "quench_ps": 13.8, "partly_crystallised": false, "strongest_bragg_peak_of_the_cations": 0.204, "barriers_ev": {"electrons": null, "holes": 1.669}, "r2scan_gap_at_one_k_point_ev": 2.426, "largest_force_left_ev_angstrom": 0.09, "structure_from_learned_potential": {"lattice_angstrom": [[9.567, 5.524, 0.0], [-9.567, 5.524, 0.0], [0.0, 0.0, 46.213]], "sites_fractional": [["Ga", 0.0051, 0.5081, 0.6066], ["Ga", 0.1704, 0.8337, 0.6054], ["Ga", 0.0037, 0.0005, 0.6069], ["Ga", 0.1711, 0.3345, 0.6073], ["Ga", 0.333, 0.6655, 0.6054], ["Ga", 0.3384, 0.1691, 0.6056], ["Ga", 0.5018, 0.4961, 0.6083], ["Ga", 0.6638, 0.8284, 0.609], ["Ga", 0.4999, 0.0015, 0.6073], ["Ga", 0.6676, 0.3329, 0.6068], ["Ga", 0.8324, 0.6715, 0.6071], ["Ga", 0.838, 0.1622, 0.6082], ["N", 0.1685, 0.6677, 0.5913], ["N", 0.3353, 0.0014, 0.5923], ["N", 0.1692, 0.1673, 0.5932], ["N", 0.3369, 0.4994, 0.5931], ["N", 0.5022, 0.8355, 0.5938], ["N", 0.5034, 0.3333, 0.592], ["N", 0.6644, 0.6642, 0.5934], ["N", 0.8334, 0.9956, 0.5941], ["N", 0.6724, 0.1664, 0.5945], ["N", 0.835, 0.5036, 0.5941], ["N", 0.0018, 0.8341, 0.5931], ["N", 0.001, 0.3349, 0.5947], ["Ga", 0.1668, 0.6667, 0.55], ["Ga", 0.3338, 0.0002, 0.5504], ["Ga", 0.167, 0.1668, 0.5508], ["Ga", 0.3342, 0.4997, 0.551], ["Ga", 0.5008, 0.8339, 0.5513], ["Ga", 0.5005, 0.3339, 0.5505], ["Ga", 0.6659, 0.6662, 0.5512], ["Ga", 0.8328, 0.999, 0.5514], ["Ga", 0.6676, 0.1666, 0.5514], ["Ga", 0.8335, 0.5007, 0.5513], ["Ga", 0.0, 0.8333, 0.5508], ["Ga", 0.0001, 0.3335, 0.5515], ["N", 0.0, 0.5, 0.5371], ["N", 0.1667, 0.8333, 0.5371], ["N", 0.0, 0.0, 0.5371], ["N", 0.1667, 0.3333, 0.5371], ["N", 0.3333, 0.6667, 0.5371], ["N", 0.3333, 0.1667, 0.5371], ["N", 0.5, 0.5, 0.5371], ["N", 0.6667, 0.8333, 0.5371], ["N", 0.5, 0.0, 0.5371], ["N", 0.6667, 0.3333, 0.5371], ["N", 0.8333, 0.6667, 0.5371], ["N", 0.8333, 0.1667, 0.5371], ["Ga", 0.0, 0.5, 0.4947], ["Ga", 0.1667, 0.8333, 0.4947], ["Ga", 0.0, 0.0, 0.4947], ["Ga", 0.1667, 0.3333, 0.4947], ["Ga", 0.3333, 0.6667, 0.4947], ["Ga", 0.3333, 0.1667, 0.4947], ["Ga", 0.5, 0.5, 0.4947], ["Ga", 0.6667, 0.8333, 0.4947], ["Ga", 0.5, 0.0, 0.4947], ["Ga", 0.6667, 0.3333, 0.4947], ["Ga", 0.8333, 0.6667, 0.4947], ["Ga", 0.8333, 0.1667, 0.4947], ["N", 0.1667, 0.6667, 0.4809], ["N", 0.3333, 1.0, 0.4809], ["N", 0.1667, 0.1667, 0.4809], ["N", 0.3333, 0.5, 0.4809], ["N", 0.5, 0.8333, 0.4809], ["N", 0.5, 0.3333, 0.4809], ["N", 0.6667, 0.6667, 0.4809], ["N", 0.8333, 1.0, 0.4809], ["N", 0.6667, 0.1667, 0.4809], ["N", 0.8333, 0.5, 0.4809], ["N", 0.0, 0.8333, 0.4809], ["N", 1.0, 0.3333, 0.4809], ["Ga", 0.1667, 0.6667, 0.4385], ["Ga", 0.3333, 1.0, 0.4385], ["Ga", 0.1667, 0.1667, 0.4385], ["Ga", 0.3333, 0.5, 0.4385], ["Ga", 0.5, 0.8333, 0.4385], ["Ga", 0.5, 0.3333, 0.4385], ["Ga", 0.6667, 0.6667, 0.4385], ["Ga", 0.8333, 1.0, 0.4385], ["Ga", 0.6667, 0.1667, 0.4385], ["Ga", 0.8333, 0.5, 0.4385], ["Ga", 0.0, 0.8333, 0.4385], ["Ga", 1.0, 0.3333, 0.4385], ["N", 0.0, 0.5, 0.4247], ["N", 0.1667, 0.8333, 0.4247], ["N", 0.0, 0.0, 0.4247], ["N", 0.1667, 0.3333, 0.4247], ["N", 0.3333, 0.6667, 0.4247], ["N", 0.3333, 0.1667, 0.4247], ["N", 0.5, 0.5, 0.4247], ["N", 0.6667, 0.8333, 0.4247], ["N", 0.5, 0.0, 0.4247], ["N", 0.6667, 0.3333, 0.4247], ["N", 0.8333, 0.6667, 0.4247], ["N", 0.8333, 0.1667, 0.4247], ["Ga", 0.0, 0.5, 0.3823], ["Ga", 0.1667, 0.8333, 0.3823], ["Ga", 0.0, 0.0, 0.3823], ["Ga", 0.1667, 0.3333, 0.3823], ["Ga", 0.3333, 0.6667, 0.3823], ["Ga", 0.3333, 0.1667, 0.3823], ["Ga", 0.5, 0.5, 0.3823], ["Ga", 0.6667, 0.8333, 0.3823], ["Ga", 0.5, 0.0, 0.3823], ["Ga", 0.6667, 0.3333, 0.3823], ["Ga", 0.8333, 0.6667, 0.3823], ["Ga", 0.8333, 0.1667, 0.3823], ["N", 0.1667, 0.6667, 0.3685], ["N", 0.3333, 1.0, 0.3685], ["N", 0.1667, 0.1667, 0.3685], ["N", 0.3333, 0.5, 0.3685], ["N", 0.5, 0.8333, 0.3685], ["N", 0.5, 0.3333, 0.3685], ["N", 0.6667, 0.6667, 0.3685], ["N", 0.8333, 1.0, 0.3685], ["N", 0.6667, 0.1667, 0.3685], ["N", 0.8333, 0.5, 0.3685], ["N", 0.0, 0.8333, 0.3685], ["N", 1.0, 0.3333, 0.3685], ["H", 0.3333, 1.0, 0.3464], ["H", 0.1667, 0.1667, 0.3464], ["H", 0.3333, 0.5, 0.3464], ["H", 0.5, 0.8333, 0.3464], ["H", 0.6667, 0.6667, 0.3464], ["H", 0.6667, 0.1667, 0.3464], ["H", 0.8333, 0.5, 0.3464], ["H", 0.0, 0.8333, 0.3464], ["H", 1.0, 0.3333, 0.3464], ["Ga", 0.0032, 0.503, 0.0015], ["Ga", 0.1771, 0.8399, 0.0014], ["Ga", 0.0062, 0.003, 0.0007], ["Ga", 0.1725, 0.3389, 0.0007], ["Ga", 0.3374, 0.6702, 0.0006], ["Ga", 0.3393, 0.1744, 0.0001], ["Ga", 0.5052, 0.505, 0.9998], ["Ga", 0.6702, 0.8379, 0.9993], ["Ga", 0.5067, 0.0061, 0.9999], ["Ga", 0.669, 0.3387, 0.9992], ["Ga", 0.8386, 0.668, 0.0009], ["Ga", 0.8403, 0.1736, 0.0022], ["N", 0.1704, 0.6705, 0.0141], ["N", 0.3404, 0.0082, 0.0139], ["N", 0.1708, 0.1708, 0.0142], ["N", 0.3378, 0.5051, 0.0144], ["N", 0.5036, 0.8382, 0.0136], ["N", 0.5046, 0.3389, 0.0144], ["N", 0.6717, 0.6712, 0.0134], ["N", 0.8377, 0.0034, 0.0138], ["N", 0.6712, 0.1726, 0.0136], ["N", 0.8362, 0.501, 0.0145], ["N", 0.0069, 0.8356, 0.0137], ["N", 0.0077, 0.339, 0.0149], ["Ga", 0.1672, 0.667, 0.0565], ["Ga", 0.3347, 0.0017, 0.0563], ["Ga", 0.1674, 0.1673, 0.0563], ["Ga", 0.334, 0.5005, 0.0564], ["Ga", 0.5007, 0.8341, 0.056], ["Ga", 0.5008, 0.3342, 0.0562], ["Ga", 0.6669, 0.667, 0.0559], ["Ga", 0.8337, 0.9999, 0.0562], ["Ga", 0.6669, 0.1678, 0.0561], ["Ga", 0.8332, 0.4996, 0.0565], ["Ga", 0.0008, 0.8335, 0.0563], ["Ga", 0.0015, 0.3342, 0.0568], ["N", 0.0, 0.5, 0.07], ["N", 0.1667, 0.8333, 0.07], ["N", 0.0, 0.0, 0.07], ["N", 0.1667, 0.3333, 0.07], ["N", 0.3333, 0.6667, 0.07], ["N", 0.3333, 0.1667, 0.07], ["N", 0.5, 0.5, 0.07], ["N", 0.6667, 0.8333, 0.07], ["N", 0.5, 0.0, 0.07], ["N", 0.6667, 0.3333, 0.07], ["N", 0.8333, 0.6667, 0.07], ["N", 0.8333, 0.1667, 0.07], ["Ga", 0.0, 0.5, 0.1124], ["Ga", 0.1667, 0.8333, 0.1124], ["Ga", 0.0, 0.0, 0.1124], ["Ga", 0.1667, 0.3333, 0.1124], ["Ga", 0.3333, 0.6667, 0.1124], ["Ga", 0.3333, 0.1667, 0.1124], ["Ga", 0.5, 0.5, 0.1124], ["Ga", 0.6667, 0.8333, 0.1124], ["Ga", 0.5, 0.0, 0.1124], ["Ga", 0.6667, 0.3333, 0.1124], ["Ga", 0.8333, 0.6667, 0.1124], ["Ga", 0.8333, 0.1667, 0.1124], ["N", 0.1667, 0.6667, 0.1263], ["N", 0.3333, 1.0, 0.1263], ["N", 0.1667, 0.1667, 0.1263], ["N", 0.3333, 0.5, 0.1263], ["N", 0.5, 0.8333, 0.1263], ["N", 0.5, 0.3333, 0.1263], ["N", 0.6667, 0.6667, 0.1263], ["N", 0.8333, 1.0, 0.1263], ["N", 0.6667, 0.1667, 0.1263], ["N", 0.8333, 0.5, 0.1263], ["N", 0.0, 0.8333, 0.1263], ["N", 1.0, 0.3333, 0.1263], ["Ga", 0.1667, 0.6667, 0.1686], ["Ga", 0.3333, 1.0, 0.1686], ["Ga", 0.1667, 0.1667, 0.1686], ["Ga", 0.3333, 0.5, 0.1686], ["Ga", 0.5, 0.8333, 0.1686], ["Ga", 0.5, 0.3333, 0.1686], ["Ga", 0.6667, 0.6667, 0.1686], ["Ga", 0.8333, 1.0, 0.1686], ["Ga", 0.6667, 0.1667, 0.1686], ["Ga", 0.8333, 0.5, 0.1686], ["Ga", 0.0, 0.8333, 0.1686], ["Ga", 1.0, 0.3333, 0.1686], ["N", 0.0, 0.5, 0.1825], ["N", 0.1667, 0.8333, 0.1825], ["N", 0.0, 0.0, 0.1825], ["N", 0.1667, 0.3333, 0.1825], ["N", 0.3333, 0.6667, 0.1825], ["N", 0.3333, 0.1667, 0.1825], ["N", 0.5, 0.5, 0.1825], ["N", 0.6667, 0.8333, 0.1825], ["N", 0.5, 0.0, 0.1825], ["N", 0.6667, 0.3333, 0.1825], ["N", 0.8333, 0.6667, 0.1825], ["N", 0.8333, 0.1667, 0.1825], ["Ga", 0.0, 0.5, 0.2248], ["Ga", 0.1667, 0.8333, 0.2248], ["Ga", 0.0, 0.0, 0.2248], ["Ga", 0.1667, 0.3333, 0.2248], ["Ga", 0.3333, 0.6667, 0.2248], ["Ga", 0.3333, 0.1667, 0.2248], ["Ga", 0.5, 0.5, 0.2248], ["Ga", 0.6667, 0.8333, 0.2248], ["Ga", 0.5, 0.0, 0.2248], ["Ga", 0.6667, 0.3333, 0.2248], ["Ga", 0.8333, 0.6667, 0.2248], ["Ga", 0.8333, 0.1667, 0.2248], ["N", 0.1667, 0.6667, 0.2387], ["N", 0.3333, 1.0, 0.2387], ["N", 0.1667, 0.1667, 0.2387], ["N", 0.3333, 0.5, 0.2387], ["N", 0.5, 0.8333, 0.2387], ["N", 0.5, 0.3333, 0.2387], ["N", 0.6667, 0.6667, 0.2387], ["N", 0.8333, 1.0, 0.2387], ["N", 0.6667, 0.1667, 0.2387], ["N", 0.8333, 0.5, 0.2387], ["N", 0.0, 0.8333, 0.2387], ["N", 1.0, 0.3333, 0.2387], ["H", 0.3333, 1.0, 0.2607], ["H", 0.1667, 0.1667, 0.2607], ["H", 0.3333, 0.5, 0.2607], ["H", 0.5, 0.8333, 0.2607], ["H", 0.6667, 0.6667, 0.2607], ["H", 0.6667, 0.1667, 0.2607], ["H", 0.8333, 0.5, 0.2607], ["H", 0.0, 0.8333, 0.2607], ["H", 1.0, 0.3333, 0.2607], ["Mg", 0.2339, 0.8713, 0.7139], ["Mg", 0.3409, 0.4965, 0.6668], ["O", 0.8462, 0.0765, 0.8071], ["O", 0.8118, 0.5189, 0.9143], ["O", 0.0704, 0.3732, 0.8202], ["O", 0.8622, 0.1984, 0.9624], ["Mg", 0.6147, 0.2151, 0.7717], ["O", 0.6875, 0.4068, 0.7584], ["O", 0.657, 0.1653, 0.9083], ["Be", 0.5188, 0.5974, 0.7937], ["O", 0.8596, 0.9685, 0.861], ["O", 0.19, 0.336, 0.9595], ["O", 0.4135, 0.194, 0.8474], ["O", 0.2214, 0.8538, 0.9604], ["Mg", 0.154, 0.0006, 0.9338], ["O", 0.5685, 0.172, 0.7278], ["Be", 0.1145, 0.5947, 0.7503], ["Mg", 0.828, 0.5047, 0.6628], ["O", 0.2539, 0.6202, 0.7404], ["O", 0.172, 0.1843, 0.8148], ["Mg", 0.5424, 0.9876, 0.7364], ["Mg", 0.131, 0.5037, 0.8554], ["O", 0.8933, 0.9532, 0.7579], ["Mg", 0.6455, 0.5274, 0.8912], ["O", 0.0959, 0.6695, 0.8498], ["O", 0.6681, 0.8396, 0.9595], ["O", 0.4706, 0.3245, 0.898], ["O", 0.8078, 0.5584, 0.7009], ["Mg", 0.7092, 0.3663, 0.7165], ["Mg", 0.0106, 0.3557, 0.6623], ["Mg", 0.1734, 0.8018, 0.882], ["O", 0.0165, 0.0065, 0.6476], ["O", 0.1092, 0.2938, 0.7589], ["Be", 0.1802, 0.6847, 0.6572], ["Mg", 0.9518, 0.8506, 0.8552], ["O", 0.2396, 0.731, 0.6893], ["Be", 0.3651, 0.9783, 0.9471], ["Be", 0.4958, 0.3284, 0.8634], ["O", 0.7345, 0.7161, 0.9081], ["O", 0.3352, 0.9086, 0.7519], ["Mg", 0.8818, 0.7956, 0.7833], ["Mg", 0.0172, 0.165, 0.9413], ["Mg", 0.6946, 0.5751, 0.8224], ["Mg", 0.2899, 0.1063, 0.8815], ["O", 0.8105, 0.3041, 0.7989], ["O", 0.6604, 0.0626, 0.7724], ["Be", 0.9389, 0.6617, 0.7214], ["O", 0.3307, 0.6717, 0.9602], ["O", 0.4724, 0.4904, 0.9602], ["O", 0.8742, 0.6841, 0.7511], ["Mg", 0.2071, 0.1883, 0.6693], ["O", 0.1476, 0.3105, 0.8656], ["Mg", 0.7182, 0.6317, 0.7239], ["O", 0.6586, 0.3407, 0.6466], ["Mg", 0.4952, 0.9846, 0.8948], ["Mg", 0.0219, 0.8351, 0.6645], ["Mg", 0.3835, 0.2655, 0.8093], ["O", 0.8444, 0.3319, 0.6917], ["Mg", 0.1275, 0.7379, 0.8092], ["O", 0.3335, 0.6509, 0.8594], ["Be", 0.9339, 0.3452, 0.9476], ["Mg", 0.8305, 0.3469, 0.8942], ["O", 0.37, 0.9089, 0.8636], ["O", 0.0144, 0.114, 0.6947], ["O", 0.4855, 0.0091, 0.6475], ["Be", 0.7773, 0.1531, 0.7934], ["Be", 0.3497, 0.782, 0.8439], ["O", 0.8611, 0.1526, 0.6496], ["O", 0.5242, 0.4935, 0.7357], ["Be", 0.5757, 0.4447, 0.7635], ["O", 0.3811, 0.5846, 0.7848], ["Be", 0.9453, 0.0814, 0.6642], ["Mg", 0.5269, 0.229, 0.9301], ["O", 0.4868, 0.4611, 0.6477], ["O", 0.1522, 0.9671, 0.8549], ["O", 0.5494, 0.8041, 0.7477], ["Mg", 0.44, 0.8243, 0.669], ["Be", 0.1262, 0.0105, 0.8206], ["Be", 0.3134, 0.9934, 0.7763], ["O", 0.3007, 0.3393, 0.6994], ["Mg", 0.2973, 0.3565, 0.894], ["Mg", 0.7068, 0.9068, 0.7751], ["Mg", 0.9995, 0.1308, 0.8845], ["O", 0.9915, 0.3453, 0.9172], ["Be", 0.7583, 0.5068, 0.9465], ["Be", 0.9169, 0.3584, 0.8239], ["Mg", 0.1735, 0.4557, 0.7838], ["Be", 0.2557, 0.615, 0.7057], ["O", 0.6731, 0.7226, 0.7982], ["O", 0.1751, 0.8256, 0.6451], ["Be", 0.3716, 0.0457, 0.6594], ["Mg", 0.5015, 0.6727, 0.9394], ["O", 0.3467, 0.0239, 0.9166], ["Mg", 0.6053, 0.8094, 0.7067], ["Be", 0.5155, 0.3367, 0.6581], ["Mg", 0.3711, 0.7619, 0.7737], ["Be", 0.4462, 0.3867, 0.7097], ["O", 0.6688, 0.362, 0.9595], ["Mg", 0.0061, 0.6543, 0.936], ["O", 0.5095, 0.0219, 0.9593], ["O", 0.0113, 0.9964, 0.9609], ["O", 0.8452, 0.6572, 0.9609], ["Be", 0.9795, 0.4422, 0.7079], ["Mg", 0.4171, 0.5944, 0.7409], ["Be", 0.4654, 0.168, 0.706], ["O", 0.0167, 0.5333, 0.6473], ["Mg", 0.0173, 0.1237, 0.7812], ["O", 0.8874, 0.6203, 0.8125], ["Mg", 0.363, 0.008, 0.828], ["O", 0.1175, 0.4498, 0.698], ["Mg", 0.7042, 0.0502, 0.9384], ["O", 0.308, 0.6568, 0.6445], ["O", 0.1632, 0.1531, 0.9083], ["Be", 0.3397, 0.3417, 0.9565], ["O", 0.4299, 0.1336, 0.7898], ["O", 0.8533, 0.0253, 0.9171], ["O", 0.3391, 0.044, 0.6921], ["O", 0.3442, 0.1995, 0.9599], ["O", 0.0389, 0.8232, 0.707], ["O", 0.3593, 0.1741, 0.646], ["O", 0.5903, 0.9652, 0.6959], ["O", 0.8527, 0.6555, 0.8661], ["O", 0.3578, 0.543, 0.9093], ["Mg", 0.6938, 0.1375, 0.6735], ["Be", 0.1321, 0.2826, 0.8329], ["Mg", 0.1228, 0.2904, 0.7182], ["O", 0.0037, 0.495, 0.9612], ["O", 0.0174, 0.8121, 0.9112], ["O", 0.9871, 0.5457, 0.7311], ["O", 0.9594, 0.9256, 0.8161], ["Mg", 0.7208, 0.8741, 0.8911], ["O", 0.8337, 0.6917, 0.6479], ["Be", 0.7397, 0.7507, 0.6636], ["O", 0.5236, 0.4531, 0.7939], ["O", 0.1857, 0.9384, 0.7982], ["O", 0.1818, 0.6804, 0.9173], ["Be", 0.929, 0.5864, 0.8462], ["Mg", 0.8782, 0.5193, 0.7753], ["O", 0.0896, 0.586, 0.7824], ["Be", 0.4015, 0.6732, 0.8887], ["O", 0.5234, 0.3216, 0.6935], ["O", 0.5264, 0.8188, 0.9023], ["Be", 0.8692, 0.694, 0.8993], ["Mg", 0.9397, 0.9304, 0.7184], ["O", 0.7618, 0.7874, 0.6974], ["Mg", 0.8387, 0.843, 0.9413], ["Mg", 0.1852, 0.502, 0.9324], ["Be", 0.8719, 0.9887, 0.828], ["O", 0.3432, 0.8204, 0.8122], ["O", 0.4176, 0.6426, 0.6977], ["O", 0.5686, 0.4761, 0.8533], ["O", 0.6521, 0.8049, 0.6484], ["O", 0.8999, 0.4171, 0.8541], ["Be", 0.2584, 0.7424, 0.9454], ["O", 0.1684, 0.3294, 0.6473]]}, "structure_after_r2scan": {"lattice_angstrom": [[9.567, 5.524, 0.0], [-9.567, 5.524, 0.0], [0.0, 0.0, 46.213]], "sites_fractional": [["Ga", 0.0016, 0.5074, 0.6063], ["Ga", 0.1664, 0.8327, 0.605], ["Ga", 0.0006, 0.0009, 0.6063], ["Ga", 0.1676, 0.3346, 0.6071], ["Ga", 0.3298, 0.6658, 0.6054], ["Ga", 0.3348, 0.1689, 0.6055], ["Ga", 0.4984, 0.4965, 0.6083], ["Ga", 0.6607, 0.8287, 0.6083], ["Ga", 0.4963, 0.0015, 0.6074], ["Ga", 0.6635, 0.3332, 0.6066], ["Ga", 0.8291, 0.6719, 0.6066], ["Ga", 0.8341, 0.1617, 0.6079], ["N", 0.1653, 0.6671, 0.5911], ["N", 0.332, 0.0012, 0.5923], ["N", 0.1666, 0.1678, 0.593], ["N", 0.3339, 0.4999, 0.5932], ["N", 0.4985, 0.8358, 0.5936], ["N", 0.4996, 0.3334, 0.5919], ["N", 0.6611, 0.664, 0.593], ["N", 0.8308, 0.9961, 0.5936], ["N", 0.6688, 0.1666, 0.5945], ["N", 0.8318, 0.5036, 0.5939], ["N", 0.9987, 0.8344, 0.5927], ["N", 0.9976, 0.3344, 0.5944], ["Ga", 0.1666, 0.6666, 0.55], ["Ga", 0.3335, 0.0003, 0.5505], ["Ga", 0.1668, 0.167, 0.5509], ["Ga", 0.334, 0.4998, 0.5512], ["Ga", 0.5003, 0.834, 0.5513], ["Ga", 0.5001, 0.334, 0.5505], ["Ga", 0.6654, 0.666, 0.5511], ["Ga", 0.8326, 0.9991, 0.5513], ["Ga", 0.6671, 0.1666, 0.5516], ["Ga", 0.8332, 0.5008, 0.5513], ["Ga", 0.9997, 0.8334, 0.5507], ["Ga", 0.9997, 0.3335, 0.5515], ["N", 0.0, 0.5, 0.5371], ["N", 0.1667, 0.8333, 0.5371], ["N", 0.0, 0.0, 0.5371], ["N", 0.1667, 0.3333, 0.5371], ["N", 0.3333, 0.6667, 0.5371], ["N", 0.3333, 0.1667, 0.5371], ["N", 0.5, 0.5, 0.5371], ["N", 0.6667, 0.8333, 0.5371], ["N", 0.5, 0.0, 0.5371], ["N", 0.6667, 0.3333, 0.5371], ["N", 0.8333, 0.6667, 0.5371], ["N", 0.8333, 0.1667, 0.5371], ["Ga", 0.0, 0.5, 0.4947], ["Ga", 0.1667, 0.8333, 0.4947], ["Ga", 0.0, 0.0, 0.4947], ["Ga", 0.1667, 0.3333, 0.4947], ["Ga", 0.3333, 0.6667, 0.4947], ["Ga", 0.3333, 0.1667, 0.4947], ["Ga", 0.5, 0.5, 0.4947], ["Ga", 0.6667, 0.8333, 0.4947], ["Ga", 0.5, 0.0, 0.4947], ["Ga", 0.6667, 0.3333, 0.4947], ["Ga", 0.8333, 0.6667, 0.4947], ["Ga", 0.8333, 0.1667, 0.4947], ["N", 0.1667, 0.6667, 0.4809], ["N", 0.3333, 1.0, 0.4809], ["N", 0.1667, 0.1667, 0.4809], ["N", 0.3333, 0.5, 0.4809], ["N", 0.5, 0.8333, 0.4809], ["N", 0.5, 0.3333, 0.4809], ["N", 0.6667, 0.6667, 0.4809], ["N", 0.8333, 1.0, 0.4809], ["N", 0.6667, 0.1667, 0.4809], ["N", 0.8333, 0.5, 0.4809], ["N", 0.0, 0.8333, 0.4809], ["N", 1.0, 0.3333, 0.4809], ["Ga", 0.1667, 0.6667, 0.4385], ["Ga", 0.3333, 1.0, 0.4385], ["Ga", 0.1667, 0.1667, 0.4385], ["Ga", 0.3333, 0.5, 0.4385], ["Ga", 0.5, 0.8333, 0.4385], ["Ga", 0.5, 0.3333, 0.4385], ["Ga", 0.6667, 0.6667, 0.4385], ["Ga", 0.8333, 1.0, 0.4385], ["Ga", 0.6667, 0.1667, 0.4385], ["Ga", 0.8333, 0.5, 0.4385], ["Ga", 0.0, 0.8333, 0.4385], ["Ga", 1.0, 0.3333, 0.4385], ["N", 0.0, 0.5, 0.4247], ["N", 0.1667, 0.8333, 0.4247], ["N", 0.0, 0.0, 0.4247], ["N", 0.1667, 0.3333, 0.4247], ["N", 0.3333, 0.6667, 0.4247], ["N", 0.3333, 0.1667, 0.4247], ["N", 0.5, 0.5, 0.4247], ["N", 0.6667, 0.8333, 0.4247], ["N", 0.5, 0.0, 0.4247], ["N", 0.6667, 0.3333, 0.4247], ["N", 0.8333, 0.6667, 0.4247], ["N", 0.8333, 0.1667, 0.4247], ["Ga", 0.0, 0.5, 0.3823], ["Ga", 0.1667, 0.8333, 0.3823], ["Ga", 0.0, 0.0, 0.3823], ["Ga", 0.1667, 0.3333, 0.3823], ["Ga", 0.3333, 0.6667, 0.3823], ["Ga", 0.3333, 0.1667, 0.3823], ["Ga", 0.5, 0.5, 0.3823], ["Ga", 0.6667, 0.8333, 0.3823], ["Ga", 0.5, 0.0, 0.3823], ["Ga", 0.6667, 0.3333, 0.3823], ["Ga", 0.8333, 0.6667, 0.3823], ["Ga", 0.8333, 0.1667, 0.3823], ["N", 0.1667, 0.6667, 0.3685], ["N", 0.3333, 1.0, 0.3685], ["N", 0.1667, 0.1667, 0.3685], ["N", 0.3333, 0.5, 0.3685], ["N", 0.5, 0.8333, 0.3685], ["N", 0.5, 0.3333, 0.3685], ["N", 0.6667, 0.6667, 0.3685], ["N", 0.8333, 1.0, 0.3685], ["N", 0.6667, 0.1667, 0.3685], ["N", 0.8333, 0.5, 0.3685], ["N", 0.0, 0.8333, 0.3685], ["N", 1.0, 0.3333, 0.3685], ["H", 0.3333, 1.0, 0.3464], ["H", 0.1667, 0.1667, 0.3464], ["H", 0.3333, 0.5, 0.3464], ["H", 0.5, 0.8333, 0.3464], ["H", 0.6667, 0.6667, 0.3464], ["H", 0.6667, 0.1667, 0.3464], ["H", 0.8333, 0.5, 0.3464], ["H", 0.0, 0.8333, 0.3464], ["H", 1.0, 0.3333, 0.3464], ["Ga", 0.9994, 0.4977, 0.0016], ["Ga", 0.1742, 0.8358, 0.0015], ["Ga", 0.0025, 0.0001, 0.0002], ["Ga", 0.1685, 0.3335, 0.0002], ["Ga", 0.3335, 0.6654, 0.0005], ["Ga", 0.336, 0.17, 0.0005], ["Ga", 0.5013, 0.4998, 0.9998], ["Ga", 0.6669, 0.8327, 0.9989], ["Ga", 0.5048, 0.0013, 0.0], ["Ga", 0.6638, 0.3316, 0.0003], ["Ga", 0.8343, 0.6613, 0.0001], ["Ga", 0.8366, 0.1682, 0.0015], ["N", 0.1672, 0.6663, 0.0142], ["N", 0.3385, 0.0042, 0.014], ["N", 0.1674, 0.1667, 0.0144], ["N", 0.3341, 0.5006, 0.0143], ["N", 0.5007, 0.8329, 0.0136], ["N", 0.5006, 0.3348, 0.0149], ["N", 0.669, 0.6667, 0.0132], ["N", 0.8339, 0.9986, 0.0137], ["N", 0.6688, 0.1674, 0.0141], ["N", 0.8328, 0.4962, 0.0147], ["N", 0.003, 0.8311, 0.0132], ["N", 0.0041, 0.3337, 0.0147], ["Ga", 0.1669, 0.6665, 0.0564], ["Ga", 0.3346, 0.0014, 0.0563], ["Ga", 0.1668, 0.1669, 0.0562], ["Ga", 0.3334, 0.4999, 0.0562], ["Ga", 0.5004, 0.8334, 0.0559], ["Ga", 0.5001, 0.3338, 0.0564], ["Ga", 0.6666, 0.6666, 0.0557], ["Ga", 0.8331, 0.9994, 0.0559], ["Ga", 0.6668, 0.167, 0.0562], ["Ga", 0.8329, 0.4994, 0.0564], ["Ga", 0.0001, 0.8329, 0.0559], ["Ga", 0.0011, 0.3334, 0.0566], ["N", 0.0, 0.5, 0.07], ["N", 0.1667, 0.8333, 0.07], ["N", 0.0, 0.0, 0.07], ["N", 0.1667, 0.3333, 0.07], ["N", 0.3333, 0.6667, 0.07], ["N", 0.3333, 0.1667, 0.07], ["N", 0.5, 0.5, 0.07], ["N", 0.6667, 0.8333, 0.07], ["N", 0.5, 0.0, 0.07], ["N", 0.6667, 0.3333, 0.07], ["N", 0.8333, 0.6667, 0.07], ["N", 0.8333, 0.1667, 0.07], ["Ga", 0.0, 0.5, 0.1124], ["Ga", 0.1667, 0.8333, 0.1124], ["Ga", 0.0, 0.0, 0.1124], ["Ga", 0.1667, 0.3333, 0.1124], ["Ga", 0.3333, 0.6667, 0.1124], ["Ga", 0.3333, 0.1667, 0.1124], ["Ga", 0.5, 0.5, 0.1124], ["Ga", 0.6667, 0.8333, 0.1124], ["Ga", 0.5, 0.0, 0.1124], ["Ga", 0.6667, 0.3333, 0.1124], ["Ga", 0.8333, 0.6667, 0.1124], ["Ga", 0.8333, 0.1667, 0.1124], ["N", 0.1667, 0.6667, 0.1263], ["N", 0.3333, 1.0, 0.1263], ["N", 0.1667, 0.1667, 0.1263], ["N", 0.3333, 0.5, 0.1263], ["N", 0.5, 0.8333, 0.1263], ["N", 0.5, 0.3333, 0.1263], ["N", 0.6667, 0.6667, 0.1263], ["N", 0.8333, 1.0, 0.1263], ["N", 0.6667, 0.1667, 0.1263], ["N", 0.8333, 0.5, 0.1263], ["N", 0.0, 0.8333, 0.1263], ["N", 1.0, 0.3333, 0.1263], ["Ga", 0.1667, 0.6667, 0.1686], ["Ga", 0.3333, 1.0, 0.1686], ["Ga", 0.1667, 0.1667, 0.1686], ["Ga", 0.3333, 0.5, 0.1686], ["Ga", 0.5, 0.8333, 0.1686], ["Ga", 0.5, 0.3333, 0.1686], ["Ga", 0.6667, 0.6667, 0.1686], ["Ga", 0.8333, 1.0, 0.1686], ["Ga", 0.6667, 0.1667, 0.1686], ["Ga", 0.8333, 0.5, 0.1686], ["Ga", 0.0, 0.8333, 0.1686], ["Ga", 1.0, 0.3333, 0.1686], ["N", 0.0, 0.5, 0.1825], ["N", 0.1667, 0.8333, 0.1825], ["N", 0.0, 0.0, 0.1825], ["N", 0.1667, 0.3333, 0.1825], ["N", 0.3333, 0.6667, 0.1825], ["N", 0.3333, 0.1667, 0.1825], ["N", 0.5, 0.5, 0.1825], ["N", 0.6667, 0.8333, 0.1825], ["N", 0.5, 0.0, 0.1825], ["N", 0.6667, 0.3333, 0.1825], ["N", 0.8333, 0.6667, 0.1825], ["N", 0.8333, 0.1667, 0.1825], ["Ga", 0.0, 0.5, 0.2248], ["Ga", 0.1667, 0.8333, 0.2248], ["Ga", 0.0, 0.0, 0.2248], ["Ga", 0.1667, 0.3333, 0.2248], ["Ga", 0.3333, 0.6667, 0.2248], ["Ga", 0.3333, 0.1667, 0.2248], ["Ga", 0.5, 0.5, 0.2248], ["Ga", 0.6667, 0.8333, 0.2248], ["Ga", 0.5, 0.0, 0.2248], ["Ga", 0.6667, 0.3333, 0.2248], ["Ga", 0.8333, 0.6667, 0.2248], ["Ga", 0.8333, 0.1667, 0.2248], ["N", 0.1667, 0.6667, 0.2387], ["N", 0.3333, 1.0, 0.2387], ["N", 0.1667, 0.1667, 0.2387], ["N", 0.3333, 0.5, 0.2387], ["N", 0.5, 0.8333, 0.2387], ["N", 0.5, 0.3333, 0.2387], ["N", 0.6667, 0.6667, 0.2387], ["N", 0.8333, 1.0, 0.2387], ["N", 0.6667, 0.1667, 0.2387], ["N", 0.8333, 0.5, 0.2387], ["N", 0.0, 0.8333, 0.2387], ["N", 1.0, 0.3333, 0.2387], ["H", 0.3333, 1.0, 0.2607], ["H", 0.1667, 0.1667, 0.2607], ["H", 0.3333, 0.5, 0.2607], ["H", 0.5, 0.8333, 0.2607], ["H", 0.6667, 0.6667, 0.2607], ["H", 0.6667, 0.1667, 0.2607], ["H", 0.8333, 0.5, 0.2607], ["H", 0.0, 0.8333, 0.2607], ["H", 1.0, 0.3333, 0.2607], ["Mg", 0.2235, 0.8704, 0.7138], ["Mg", 0.3324, 0.4954, 0.6668], ["O", 0.8278, 0.0698, 0.8079], ["O", 0.7984, 0.4748, 0.9161], ["O", 0.0647, 0.3671, 0.8205], ["O", 0.8537, 0.1861, 0.9617], ["Mg", 0.612, 0.219, 0.7717], ["O", 0.6823, 0.4118, 0.7588], ["O", 0.6491, 0.1438, 0.9073], ["Be", 0.5047, 0.5935, 0.7934], ["O", 0.8347, 0.9219, 0.857], ["O", 0.1847, 0.329, 0.9592], ["O", 0.4048, 0.1838, 0.8473], ["O", 0.222, 0.8501, 0.9611], ["Mg", 0.1627, 0.0062, 0.937], ["O", 0.5625, 0.1734, 0.7281], ["Be", 0.1041, 0.5914, 0.75], ["Mg", 0.822, 0.5063, 0.6619], ["O", 0.2432, 0.618, 0.7402], ["O", 0.1719, 0.1881, 0.8131], ["Mg", 0.5296, 0.9861, 0.7369], ["Mg", 0.1327, 0.4811, 0.8575], ["O", 0.8729, 0.9513, 0.7558], ["Mg", 0.6769, 0.5187, 0.8902], ["O", 0.1067, 0.6675, 0.8493], ["O", 0.663, 0.83, 0.9589], ["O", 0.4741, 0.3196, 0.8974], ["O", 0.7987, 0.5557, 0.6998], ["Mg", 0.7033, 0.3657, 0.7163], ["Mg", 0.0029, 0.353, 0.6625], ["Mg", 0.1541, 0.7855, 0.8855], ["O", 0.0121, 0.0074, 0.6469], ["O", 0.0902, 0.2865, 0.7588], ["Be", 0.1711, 0.6823, 0.6569], ["Mg", 0.9323, 0.8106, 0.8423], ["O", 0.229, 0.7291, 0.6892], ["Be", 0.3667, 0.97, 0.9479], ["Be", 0.5016, 0.3166, 0.8638], ["O", 0.7401, 0.7107, 0.9064], ["O", 0.3206, 0.9062, 0.7524], ["Mg", 0.8664, 0.7963, 0.7807], ["Mg", 0.013, 0.1611, 0.9365], ["Mg", 0.6833, 0.559, 0.8176], ["Mg", 0.2846, 0.0837, 0.8808], ["O", 0.8, 0.301, 0.8012], ["O", 0.6497, 0.0632, 0.7725], ["Be", 0.9302, 0.6625, 0.7198], ["O", 0.3221, 0.6632, 0.9601], ["O", 0.4655, 0.4822, 0.9604], ["O", 0.865, 0.6875, 0.7488], ["Mg", 0.1988, 0.1869, 0.6689], ["O", 0.147, 0.2954, 0.8649], ["Mg", 0.7064, 0.6275, 0.7224], ["O", 0.652, 0.3441, 0.6461], ["Mg", 0.4825, 0.9674, 0.8947], ["Mg", 0.0147, 0.8356, 0.6636], ["Mg", 0.3781, 0.2601, 0.8097], ["O", 0.8369, 0.3274, 0.6919], ["Mg", 0.1188, 0.7375, 0.8085], ["O", 0.3243, 0.6437, 0.8601], ["Be", 0.9297, 0.3354, 0.9481], ["Mg", 0.825, 0.3206, 0.8954], ["O", 0.3398, 0.9039, 0.8653], ["O", 0.0042, 0.1122, 0.6939], ["O", 0.4794, 0.0097, 0.6474], ["Be", 0.7631, 0.1495, 0.7947], ["Be", 0.3071, 0.7618, 0.8454], ["O", 0.8548, 0.1512, 0.6492], ["O", 0.5132, 0.4907, 0.7353], ["Be", 0.563, 0.4411, 0.7629], ["O", 0.3673, 0.579, 0.7843], ["Be", 0.9381, 0.0793, 0.6634], ["Mg", 0.5276, 0.2198, 0.9289], ["O", 0.4804, 0.4623, 0.6476], ["O", 0.1125, 0.9764, 0.8562], ["O", 0.5345, 0.8025, 0.7479], ["Mg", 0.4291, 0.8234, 0.6694], ["Be", 0.1212, 0.0206, 0.8205], ["Be", 0.3067, 0.9948, 0.777], ["O", 0.2902, 0.3355, 0.6993], ["Mg", 0.2945, 0.3418, 0.8942], ["Mg", 0.6919, 0.9056, 0.7748], ["Mg", 0.0136, 0.0711, 0.879], ["O", 0.9898, 0.3352, 0.9181], ["Be", 0.7464, 0.4821, 0.9471], ["Be", 0.9139, 0.3534, 0.8246], ["Mg", 0.1608, 0.4488, 0.7836], ["Be", 0.2457, 0.6132, 0.7056], ["O", 0.6597, 0.7172, 0.7967], ["O", 0.1623, 0.8181, 0.6445], ["Be", 0.3722, 0.0527, 0.6597], ["Mg", 0.4913, 0.661, 0.9395], ["O", 0.3488, 0.0186, 0.9179], ["Mg", 0.5955, 0.8082, 0.7074], ["Be", 0.5108, 0.3398, 0.6581], ["Mg", 0.3583, 0.7574, 0.7744], ["Be", 0.4357, 0.3837, 0.7095], ["O", 0.653, 0.3419, 0.961], ["Mg", 0.9838, 0.6317, 0.9349], ["O", 0.5099, 0.0109, 0.9597], ["O", 0.0054, 0.9943, 0.9606], ["O", 0.8321, 0.6375, 0.9602], ["Be", 0.9715, 0.4396, 0.7079], ["Mg", 0.4061, 0.593, 0.7409], ["Be", 0.4589, 0.1687, 0.7064], ["O", 0.0086, 0.5293, 0.6469], ["Mg", 0.0017, 0.115, 0.7811], ["O", 0.8884, 0.6567, 0.8099], ["Mg", 0.3692, 0.0054, 0.827], ["O", 0.1095, 0.4478, 0.6978], ["Mg", 0.6985, 0.0332, 0.9377], ["O", 0.3006, 0.6565, 0.6444], ["O", 0.166, 0.1439, 0.9087], ["Be", 0.3328, 0.3333, 0.9566], ["O", 0.4276, 0.135, 0.789], ["O", 0.8504, 0.0079, 0.9144], ["O", 0.335, 0.0438, 0.6921], ["O", 0.3335, 0.1898, 0.9604], ["O", 0.0297, 0.8231, 0.7057], ["O", 0.3531, 0.1748, 0.6458], ["O", 0.5792, 0.9624, 0.6962], ["O", 0.8829, 0.6554, 0.8698], ["O", 0.3476, 0.53, 0.9091], ["Mg", 0.691, 0.1336, 0.6748], ["Be", 0.1286, 0.2766, 0.8322], ["Mg", 0.1118, 0.2863, 0.7184], ["O", 0.998, 0.4848, 0.9617], ["O", 0.0216, 0.8162, 0.9143], ["O", 0.9775, 0.545, 0.7305], ["O", 0.9593, 0.9412, 0.8102], ["Mg", 0.7102, 0.8587, 0.8893], ["O", 0.8271, 0.6924, 0.6472], ["Be", 0.7305, 0.749, 0.6629], ["O", 0.5094, 0.4481, 0.7933], ["O", 0.1883, 0.9434, 0.8014], ["O", 0.1667, 0.6674, 0.918], ["Be", 0.9469, 0.5727, 0.8547], ["Mg", 0.8761, 0.5354, 0.7733], ["O", 0.0773, 0.5837, 0.7821], ["Be", 0.3939, 0.6609, 0.8889], ["O", 0.5154, 0.3212, 0.6934], ["O", 0.5176, 0.8056, 0.9021], ["Be", 0.8866, 0.7362, 0.897], ["Mg", 0.9272, 0.9273, 0.7175], ["O", 0.7496, 0.7839, 0.6964], ["Mg", 0.8365, 0.8397, 0.9407], ["Mg", 0.1787, 0.4912, 0.9332], ["Be", 0.8552, 0.9743, 0.8261], ["O", 0.3337, 0.8145, 0.8132], ["O", 0.4082, 0.6416, 0.6975], ["O", 0.6035, 0.4577, 0.8518], ["O", 0.647, 0.8061, 0.6473], ["O", 0.9072, 0.4133, 0.8564], ["Be", 0.2432, 0.7305, 0.9462], ["O", 0.1617, 0.3289, 0.6469]]}, "definitions": "The barrier for holes is the channel's valence edge less the insulator's, and that for electrons is the insulator's conduction edge less the channel's. By our own rule, the glass's valence edge passes over one filled level for every 20 anions, which in oxides usually puts it 0.2 to 0.7 eV under the highest, and with nitrogen can put it further. Its conduction edge passes over up to as many empty levels that are spread over fewer than ten atoms.", "run_times": ["r²SCAN and HSE06 on the channel's crystal (4 atoms): 11 s on 16 vCPUs (Intel Xeon).", "melt, quench and vibrations of the glass with PET-MAD, 6 runs (140 atoms): 1,570 to 3,437 s each on 4 vCPUs (AMD EPYC, Intel Xeon).", "r²SCAN relaxation of the glass in the DFT code, 6 runs (140 atoms): 161 to 598 s each on 16 vCPUs (Intel Xeon).", "levels of the glass in the DFT code, once with HSE06 and twice with dielectric-dependent PBE0, 6 runs (140 atoms): 346 to 838 s each on 16 vCPUs (Intel Xeon).", "melt and quench of the insulator on the channel with PET-MAD, 10 runs (323 atoms): 619 to 3,010 s each on 16 vCPUs (AMD EPYC, Intel Xeon).", "r²SCAN relaxation of the stack in the DFT code, 10 runs (413 atoms): 394 to 1,127 s each on 16 vCPUs (Intel Xeon)."]}